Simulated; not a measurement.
{"material": "K₀.₅Na₀.₅NbO₃/La₀.₅Bi₀.₅ScO₃ on K₀.₅Na₀.₅NbO₃(001)", "family": "junctions of perovskite oxides", "design": {"substrate": "K0.5Na0.5NbO3", "face": "001", "first": "K0.5Na0.5NbO3", "second": "La0.5Bi0.5ScO3"}, "junction": "K₀.₅Na₀.₅NbO₃/La₀.₅Bi₀.₅ScO₃ on K₀.₅Na₀.₅NbO₃(001)", "structure": "perovskite", "substrate": "K₀.₅Na₀.₅NbO₃", "face": "(001)", "method": {"program": "dft", "version": "0.2.0 for most permittivities and relaxations of superlattices", "settings": "PAW at 520 eV. Each layer is relaxed in r²SCAN as a strained bulk crystal. Its band edges are those of a dielectric-dependent hybrid, which is PBE0 with its share of exact exchange set once to the inverse of the layer's electronic permittivity in r²SCAN. r²SCAN adds the shifts from a finer k-mesh and from spin–orbit coupling. The potentials at the atoms of an r²SCAN superlattice line up the two layers, whose middles are held while the interfaces relax, and the barriers are the mean of its two interfaces'."}, "check_against_measurements": {"summary": "The barrier for holes was compared with five measured junctions (Schafranek et al., 2011; Treske et al., 2015; Baniecki et al., 2017; Kim et al., 2019; Hoffmann et al., 2026), which are too few for a verdict. Two of the five are photoemission values that their authors think 0.3 and 0.4 eV too small, and two more junctions were left out since laboratories disagree. Its mean error was 0.58 eV in a value, more than the measured values' mean size of 0.34 eV, and 0.43 eV in a change between two junctions, which beats predicting no change (0.73 eV) only through one of the five. Two barriers calculated as 1.1 eV were measured as 0.16 and 0.30 eV, and one calculated as −0.54 eV as 0.15 eV. HSE06, which hadn't been chosen beforehand, did better on the same five, with 0.37 eV in a value and 0.16 eV in a change. The barrier for electrons did worse than predicting no change, with a mean error of 1.2 eV on six junctions, whose values were derived from valence offsets and gaps, or from tunnelling fits that their authors call underestimates (Kim et al., 2017 and 2019; Cho et al., 2021). Alloys and the gaps are unchecked.", "properties": {"barrier for holes": {"bar": "missed, with too few cases, an error in a change of 0.43 eV, against a bar of 0.35 and 0.73 for predicting no change, and an error in a value of 0.58 eV, against a bar of 0.17", "least_change_taken_as_resolved": "0.75 eV"}}, "failed": {"barrier for electrons": "an error in a change of 0.83 eV, against a bar of 0.13 and 0.27 for predicting no change"}}, "warnings": "An alloy is one small ordered cell, the interfaces are undoped, and the atoms don't vibrate. Whether a layer could be grown, or would relax its strain, separate or take another structure, is untested. Each bulk layer keeps a centre of inversion, so a ferroelectric is calculated unpolarised. The superlattice's free planes can polarise. In five junctions with a titanate, barring their moves in the plane changed the r²SCAN line-up by up to 0.05 eV. Relaxed in the DFT code's r²SCAN, eleven alloys' lattice constants lay from 0.1% below to 0.8% above the interpolated ones, so an alloy's strains can be out by that much. Two B cations in equal amounts are in rock-salt order, whose gap may be far from a random alloy's. The layers share an AO plane at one interface and a BO₂ plane at the other, and the barriers are the mean of the two. Those planes leave no charge even where the cations' valences differ, so any electron gas is left out.", "definitions": "The barrier for electrons is the second layer's conduction edge less the first's, and that for holes is the first's valence edge less the second's. Of the four methods, the last is the result, and the only one that the check against measurements speaks of. The substrate only sets the lattice in the plane. Strain is positive under tension, against a lattice that in an alloy is interpolated linearly between calculated ones.", "barriers_from_the_first_layer_into_the_second_eV": {"r²SCAN": {"electrons": 2.202, "holes": -0.773}, "HSE06": {"electrons": 2.264, "holes": -1.013}, "dielectric-dependent hybrid": {"electrons": 2.252, "holes": -0.906}, "that hybrid with spin–orbit coupling": {"electrons": 1.613, "holes": -0.907}}, "calculated_alignment": "staggered (type II)", "layers": [{"material": "K₀.₅Na₀.₅NbO₃", "is_an_ordered_model_of_an_alloy": true, "strains_along_the_cell_vectors_in_the_plane_percent": [0.0, 0.0], "principal_strains_in_the_plane_percent": [0.0, 0.0], "strain_along_the_growth_percent": 0.97, "mean_bonds_A": {"Nb–O": 1.98}, "mean_B_O_B_angles_degrees": {"in the plane": 173.0, "across the plane": 173.4}, "electronic_permittivity_r2scan": 5.57, "share_of_exact_exchange": 0.18, "orbitals_of_the_edges_r2scan": {"valence": {"O 2p": 0.995, "Nb 4d": 0.005}, "conduction": {"O 2p": 0.006, "Nb 4d": 0.994}}, "gap_eV": {"r²SCAN": 2.06, "HSE06": 2.948, "dielectric-dependent hybrid": 3.101, "that hybrid with spin–orbit coupling": 3.067}, "structure_before_relaxing_A": {"symbols": ["O", "O", "O", "O", "O", "O", "O", "O", "O", "O", "O", "O", "Nb", "Nb", "Nb", "Nb", "K", "Na", "K", "Na"], "cell": [[5.572, 0.0, 0.0], [0.0, 5.572, 0.0], [0.0, 0.0, 7.88]], "positions": [[1.2537, 1.5323, -0.197], [4.0397, 1.2537, 0.197], [1.5323, 4.3183, -0.197], [4.3183, 4.0397, 0.197], [0.2786, 0.0, 1.97], [2.5074, 2.786, 1.97], [1.2537, 1.5323, 4.137], [4.0397, 1.2537, 3.743], [1.5323, 4.3183, 4.137], [4.3183, 4.0397, 3.743], [-0.2786, 0.0, 5.91], [3.0646, 2.786, 5.91], [0.0, 0.0, 0.0], [2.786, 2.786, 0.0], [0.0, 0.0, 3.94], [2.786, 2.786, 3.94], [2.786, 0.0, 1.97], [0.0, 2.786, 1.97], [2.786, 0.0, 5.91], [0.0, 2.786, 5.91]]}, "structure_after_relaxing_A": {"symbols": ["O", "O", "O", "O", "O", "O", "O", "O", "O", "O", "O", "O", "Nb", "Nb", "Nb", "Nb", "K", "Na", "K", "Na"], "cell": [[5.572, 0.0, 0.0], [0.0, 5.572, 0.0], [0.0, 0.0, 7.956599]], "positions": [[1.310756, 1.475254, 7.843004], [4.122403, 1.33641, 0.000484], [1.449597, 4.23559, 7.956115], [4.261244, 4.096746, 0.113595], [0.06354, 0.095247, 1.98915], [2.690294, 2.723201, 1.98915], [1.310756, 1.475254, 4.091895], [4.122403, 1.33641, 3.977816], [1.449597, 4.23559, 3.978784], [4.261244, 4.096746, 3.864705], [5.50846, -0.095247, 5.96745], [2.881706, 2.848799, 5.96745], [0.0, 0.0, 0.0], [2.786, 2.786, 0.0], [0.0, 0.0, 3.9783], [2.786, 2.786, 3.9783], [2.796024, -0.009784, 1.98915], [0.016806, 2.769535, 1.98915], [2.775976, 0.009784, 5.96745], [-0.016806, 2.802465, 5.96745]]}}, {"material": "La₀.₅Bi₀.₅ScO₃", "is_an_ordered_model_of_an_alloy": true, "strains_along_the_cell_vectors_in_the_plane_percent": [-2.5, -2.5], "principal_strains_in_the_plane_percent": [-2.5, -2.5], "strain_along_the_growth_percent": 2.51, "mean_bonds_A": {"Sc–O": 2.093}, "mean_B_O_B_angles_degrees": {"in the plane": 144.9, "across the plane": 149.6}, "electronic_permittivity_r2scan": 5.34, "share_of_exact_exchange": 0.187, "orbitals_of_the_edges_r2scan": {"valence": {"O 2p": 0.784, "La 5d": 0.007, "La 4f": 0.011, "Bi 6s": 0.178, "Bi 6p": 0.014}, "conduction": {"O 2s": 0.063, "O 2p": 0.142, "Sc 3d": 0.199, "La 5d": 0.021, "La 4f": 0.027, "Bi 6p": 0.533}}, "gap_eV": {"r²SCAN": 3.489, "HSE06": 4.199, "dielectric-dependent hybrid": 4.447, "that hybrid with spin–orbit coupling": 3.773}, "structure_before_relaxing_A": {"symbols": ["O", "O", "O", "O", "O", "O", "O", "O", "O", "O", "O", "O", "Sc", "Sc", "Sc", "Sc", "La", "Bi", "La", "Bi"], "cell": [[5.572, 0.0, 0.0], [0.0, 5.572, 0.0], [0.0, 0.0, 8.205819]], "positions": [[1.2537, 1.5323, -0.205151], [4.0397, 1.2537, 0.205151], [1.5323, 4.3183, -0.205151], [4.3183, 4.0397, 0.205151], [0.278592, 0.0, 2.051455], [2.507408, 2.786, 2.051455], [1.2537, 1.5323, 4.308061], [4.0397, 1.2537, 3.897758], [1.5323, 4.3183, 4.308061], [4.3183, 4.0397, 3.897758], [-0.278592, 0.0, 6.154364], [3.064592, 2.786, 6.154364], [0.0, 0.0, 0.0], [2.786, 2.786, 0.0], [0.0, 0.0, 4.102909], [2.786, 2.786, 4.102909], [2.786, 0.0, 2.051455], [0.0, 2.786, 2.051455], [2.786, 0.0, 6.154364], [0.0, 2.786, 6.154364]]}, "structure_after_relaxing_A": {"symbols": ["O", "O", "O", "O", "O", "O", "O", "O", "O", "O", "O", "O", "Sc", "Sc", "Sc", "Sc", "La", "Bi", "La", "Bi"], "cell": [[5.572, 0.0, 0.0], [0.0, 5.572, 0.0], [0.0, 0.0, 8.284802]], "positions": [[1.095496, 1.692796, 7.770064], [3.839226, 1.065469, 0.33808], [1.732774, 4.506531, 7.946722], [4.476504, 3.879204, 0.514738], [0.496859, 0.168823, 2.071201], [2.192524, 2.892073, 2.071201], [1.095496, 1.692796, 4.657139], [3.839226, 1.065469, 3.804321], [1.732774, 4.506531, 4.480481], [4.476504, 3.879204, 3.627663], [5.075141, -0.168823, 6.213602], [3.379476, 2.679927, 6.213602], [-0.0, -0.0, -0.0], [2.786, 2.786, -0.0], [-0.0, -0.0, 4.142401], [2.786, 2.786, 4.142401], [2.840685, -0.210682, 2.071201], [-0.05636, 2.603339, 2.071201], [2.731315, 0.210682, 6.213602], [0.05636, 2.968661, 6.213602]]}}], "superlattice": {"thicknesses_A": {"K₀.₅Na₀.₅NbO₃": 21.9, "La₀.₅Bi₀.₅ScO₃": 26.9}, "atoms_held": [1, 3, 6, 8, 11, 14, 17, 20, 23, 26, 29, 31, 34, 36, 39, 42, 45, 48, 51, 53, 56, 59, 63, 66, 70, 73, 76, 79, 82, 85, 89, 92, 95, 98, 102, 105, 108, 111, 115, 118], "structure_before_relaxing_A": {"symbols": ["O", "O", "O", "O", "O", "O", "O", "O", "O", "O", "O", "O", "O", "O", "O", "O", "O", "O", "O", "O", "O", "O", "O", "O", "O", "O", "O", "O", "O", "O", "O", "O", "O", "Nb", "Nb", "Nb", "Nb", "Nb", "Nb", "Nb", "Nb", "Nb", "Nb", "Nb", "K", "K", "K", "Na", "Na", "Na", "K", "K", "Na", "Na", "Na", "O", "O", "O", "O", "O", "O", "O", "O", "O", "O", "O", "O", "O", "O", "O", "O", "O", "O", "O", "O", "O", "O", "O", "O", "O", "O", "O", "O", "O", "O", "O", "O", "O", "O", "O", "O", "O", "O", "O", "Sc", "Sc", "Sc", "Sc", "Sc", "Sc", "Sc", "Sc", "Sc", "Sc", "Sc", "Sc", "Sc", "La", "La", "La", "Bi", "Bi", "Bi", "La", "La", "La", "La", "Bi", "Bi", "Bi"], "cell": [[5.572, 0.0, 0.0], [0.0, 5.572, 0.0], [0.0, 0.0, 48.806254]], "positions": [[1.310756, 1.475254, 48.692658], [1.310756, 1.475254, 7.843004], [1.310756, 1.475254, 15.799603], [4.122403, 1.33641, 7.957083], [4.122403, 1.33641, 15.913682], [1.449597, 4.23559, 48.805769], [1.449597, 4.23559, 7.956115], [1.449597, 4.23559, 15.912714], [4.261244, 4.096746, 8.070194], [4.261244, 4.096746, 16.026793], [0.06354, 0.095247, 1.98915], [0.06354, 0.095247, 9.945749], [0.06354, 0.095247, 17.902348], [2.690294, 2.723201, 1.98915], [2.690294, 2.723201, 9.945749], [2.690294, 2.723201, 17.902348], [1.310756, 1.475254, 4.091895], [1.310756, 1.475254, 12.048494], [1.310756, 1.475254, 20.005093], [4.122403, 1.33641, 3.977816], [4.122403, 1.33641, 11.934415], [4.122403, 1.33641, 19.891014], [1.449597, 4.23559, 3.978784], [1.449597, 4.23559, 11.935383], [1.449597, 4.23559, 19.891982], [4.261244, 4.096746, 3.864705], [4.261244, 4.096746, 11.821304], [4.261244, 4.096746, 19.777903], [5.50846, 5.476753, 5.96745], [5.50846, 5.476753, 13.924049], [2.881706, 2.848799, 5.96745], [2.881706, 2.848799, 13.924049], [2.881706, 2.848799, 21.880648], [0.0, -0.0, -0.0], [0.0, -0.0, 7.956599], [0.0, -0.0, 15.913198], [2.786, 2.786, 7.956599], [2.786, 2.786, 15.913198], [0.0, -0.0, 3.9783], [0.0, -0.0, 11.934899], [0.0, -0.0, 19.891498], [2.786, 2.786, 3.9783], [2.786, 2.786, 11.934899], [2.786, 2.786, 19.891498], [2.796024, 5.562216, 1.98915], [2.796024, 5.562216, 9.945749], [2.796024, 5.562216, 17.902348], [0.016806, 2.769535, 1.98915], [0.016806, 2.769535, 9.945749], [0.016806, 2.769535, 17.902348], [2.775976, 0.009784, 5.96745], [2.775976, 0.009784, 13.924049], [5.555194, 2.802465, 5.96745], [5.555194, 2.802465, 13.924049], [5.555194, 2.802465, 21.880648], [1.095496, 1.692796, 23.43711], [1.095496, 1.692796, 31.721912], [1.095496, 1.692796, 40.006714], [3.839226, 1.065469, 24.289928], [3.839226, 1.065469, 32.57473], [3.839226, 1.065469, 40.859532], [3.839226, 1.065469, 0.33808], [1.732774, 4.506531, 23.613768], [1.732774, 4.506531, 31.89857], [1.732774, 4.506531, 40.183372], [4.476504, 3.879204, 24.466586], [4.476504, 3.879204, 32.751388], [4.476504, 3.879204, 41.03619], [4.476504, 3.879204, 0.514738], [0.496859, 0.168823, 26.023049], [0.496859, 0.168823, 34.307851], [0.496859, 0.168823, 42.592653], [2.192524, 2.892073, 26.023049], [2.192524, 2.892073, 34.307851], [2.192524, 2.892073, 42.592653], [1.095496, 1.692796, 28.608987], [1.095496, 1.692796, 36.893789], [1.095496, 1.692796, 45.178591], [3.839226, 1.065469, 27.756169], [3.839226, 1.065469, 36.040971], [3.839226, 1.065469, 44.325773], [1.732774, 4.506531, 28.432329], [1.732774, 4.506531, 36.717131], [1.732774, 4.506531, 45.001933], [4.476504, 3.879204, 27.579511], [4.476504, 3.879204, 35.864313], [4.476504, 3.879204, 44.149115], [5.075141, 5.403177, 21.880648], [5.075141, 5.403177, 30.16545], [5.075141, 5.403177, 38.450252], [5.075141, 5.403177, 46.735054], [3.379476, 2.679927, 30.16545], [3.379476, 2.679927, 38.450252], [3.379476, 2.679927, 46.735054], [0.0, 0.0, 23.951848], [0.0, 0.0, 32.23665], [0.0, 0.0, 40.521452], [2.786, 2.786, 23.951848], [2.786, 2.786, 32.23665], [2.786, 2.786, 40.521452], [2.786, 2.786, -0.0], [0.0, 0.0, 28.094249], [0.0, 0.0, 36.379051], [0.0, 0.0, 44.663853], [2.786, 2.786, 28.094249], [2.786, 2.786, 36.379051], [2.786, 2.786, 44.663853], [2.840685, 5.361318, 26.023049], [2.840685, 5.361318, 34.307851], [2.840685, 5.361318, 42.592653], [5.51564, 2.603339, 26.023049], [5.51564, 2.603339, 34.307851], [5.51564, 2.603339, 42.592653], [2.731315, 0.210682, 21.880648], [2.731315, 0.210682, 30.16545], [2.731315, 0.210682, 38.450252], [2.731315, 0.210682, 46.735054], [0.05636, 2.968661, 30.16545], [0.05636, 2.968661, 38.450252], [0.05636, 2.968661, 46.735054]]}, "structure_after_relaxing_A": {"symbols": ["O", "O", "O", "O", "O", "O", "O", "O", "O", "O", "O", "O", "O", "O", "O", "O", "O", "O", "O", "O", "O", "O", "O", "O", "O", "O", "O", "O", "O", "O", "O", "O", "O", "Nb", "Nb", "Nb", "Nb", "Nb", "Nb", "Nb", "Nb", "Nb", "Nb", "Nb", "K", "K", "K", "Na", "Na", "Na", "K", "K", "Na", "Na", "Na", "O", "O", "O", "O", "O", "O", "O", "O", "O", "O", "O", "O", "O", "O", "O", "O", "O", "O", "O", "O", "O", "O", "O", "O", "O", "O", "O", "O", "O", "O", "O", "O", "O", "O", "O", "O", "O", "O", "O", "Sc", "Sc", "Sc", "Sc", "Sc", "Sc", "Sc", "Sc", "Sc", "Sc", "Sc", "Sc", "Sc", "La", "La", "La", "Bi", "Bi", "Bi", "La", "La", "La", "La", "Bi", "Bi", "Bi"], "cell": [[5.572, 0.0, 0.0], [0.0, 5.572, 0.0], [0.0, 0.0, 48.806254]], "positions": [[1.203813, 1.491187, 48.342147], [1.310756, 1.475254, 7.843004], [1.269649, 1.527174, 15.743867], [4.122403, 1.33641, 7.957083], [4.115217, 1.365822, 15.946668], [1.622332, 4.415077, 48.415548], [1.449597, 4.23559, 7.956115], [1.466075, 4.281378, 15.900522], [4.261244, 4.096746, 8.070194], [4.255296, 4.119454, 16.059647], [0.163722, 0.155514, 1.956833], [0.06354, 0.095247, 9.945749], [0.134867, 0.154632, 17.900763], [2.530741, 2.717382, 2.053916], [2.690294, 2.723201, 9.945749], [2.556914, 2.702733, 17.901156], [1.221118, 1.530001, 4.169498], [1.310756, 1.475254, 12.048494], [1.265098, 1.484634, 20.194514], [4.055985, 1.281374, 3.940832], [4.122403, 1.33641, 11.934415], [3.974254, 1.135426, 19.843781], [1.443084, 4.281925, 4.010498], [1.449597, 4.23559, 11.935383], [1.644186, 4.35291, 20.070181], [4.271806, 4.07832, 3.814023], [4.261244, 4.096746, 11.821304], [4.4448, 3.913683, 19.541993], [5.474938, 5.456191, 5.971318], [5.50846, 5.476753, 13.924049], [2.869697, 2.853026, 5.979411], [2.881706, 2.848799, 13.924049], [3.189329, 2.821978, 21.790137], [-0.009603, -7.3e-05, 0.058379], [0.0, 0.0, 7.956599], [0.004018, -0.081921, 15.92194], [2.786, 2.786, 7.956599], [2.761283, 2.701449, 15.913439], [0.094498, 0.023469, 4.036131], [0.0, 0.0, 11.934899], [-0.000312, 0.077724, 19.916314], [2.879513, 2.779641, 3.930293], [2.786, 2.786, 11.934899], [2.901387, 2.89491, 19.88749], [2.832431, 5.516119, 1.983972], [2.796024, 5.562216, 9.945749], [2.798468, 5.538884, 17.86216], [0.101205, 2.780191, 2.127478], [0.016806, 2.769535, 9.945749], [0.057964, 2.709539, 17.762201], [2.796376, 0.012326, 5.982663], [2.775976, 0.009784, 13.924049], [5.639991, 2.841509, 6.016347], [5.555194, 2.802465, 13.924049], [5.619072, 2.952866, 21.979972], [1.196088, 1.59895, 23.428549], [1.095496, 1.692796, 31.721912], [1.097903, 1.690115, 39.998058], [3.864261, 1.049387, 24.144135], [3.839226, 1.065469, 32.57473], [3.837479, 1.062968, 40.853365], [3.996501, 1.052176, -0.066374], [1.773046, 4.517417, 23.682431], [1.732774, 4.506531, 31.89857], [1.732077, 4.504157, 40.18101], [4.461708, 3.896534, 24.474444], [4.476504, 3.879204, 32.751388], [4.475932, 3.879921, 41.038944], [4.610263, 3.848724, 0.175175], [0.494865, 0.142385, 26.016258], [0.496859, 0.168823, 34.307851], [0.490225, 0.158136, 42.574786], [2.207544, 2.882041, 26.013746], [2.192524, 2.892073, 34.307851], [2.197239, 2.881871, 42.575379], [1.109989, 1.689326, 28.617787], [1.095496, 1.692796, 36.893789], [1.104126, 1.671968, 45.160186], [3.844904, 1.065861, 27.741794], [3.839226, 1.065469, 36.040971], [3.830862, 1.038871, 44.372725], [1.744802, 4.509534, 28.41503], [1.732774, 4.506531, 36.717131], [1.75313, 4.520245, 44.921529], [4.488179, 3.878819, 27.561621], [4.476504, 3.879204, 35.864313], [4.489863, 3.861083, 44.16088], [5.227037, 5.325422, 21.788909], [5.07873, 5.402609, 30.159149], [5.075141, 5.403177, 38.450252], [5.17539, 5.298832, 46.720775], [3.385221, 2.681194, 30.161439], [3.379476, 2.679927, 38.450252], [3.309733, 2.76389, 46.697174], [0.058526, 0.002745, 23.970826], [0.0, 0.0, 32.23665], [-0.00067, 0.002662, 40.511649], [2.745365, 2.77791, 23.943522], [2.786, 2.786, 32.23665], [2.787119, 2.783741, 40.513632], [2.826564, 2.799947, 0.010832], [0.009899, 0.009792, 28.08422], [0.0, 0.0, 36.379051], [0.026479, 0.00557, 44.618382], [2.792134, 2.785558, 28.085843], [2.786, 2.786, 36.379051], [2.752399, 2.774407, 44.645], [2.860671, 5.369775, 25.993495], [2.840685, 5.361318, 34.307851], [2.844496, 5.357861, 42.590124], [5.514534, 2.651453, 25.987163], [5.51564, 2.603339, 34.307851], [5.517512, 2.617922, 42.593563], [2.744754, 0.213087, 22.036516], [2.733312, 0.209193, 30.158465], [2.731315, 0.210682, 38.450252], [2.727855, 0.194453, 46.657895], [0.061058, 2.96819, 30.162583], [0.05636, 2.968661, 38.450252], [-0.050404, 3.016529, 46.803531]]}}, "run_times": ["r²SCAN relaxation of a strained layer in the DFT code, 4 runs (20 atoms): 43 to 105 s each on 16 vCPUs (Intel Xeon).", "r²SCAN bands and permittivity of a strained layer in the DFT code, 2 runs (20 atoms): 48 to 150 s each on 16 vCPUs (AMD EPYC, Intel Xeon).", "r²SCAN, HSE06, dielectric-dependent hybrid and spin–orbit levels of a strained layer in the DFT code, 2 runs (20 atoms): 171 to 272 s each on 16 vCPUs (Intel Xeon).", "r²SCAN relaxation of the superlattice (120 atoms): 472 s on 16 vCPUs (Intel Xeon)."]}